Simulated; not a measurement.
{"formula": "Ba2CuTeO6", "space_group": "P-1", "property": "surface energy and band edges", "of": {"face": "(0 1 1)", "termination": "half a plane of Te, with 2 O at 0.34 Å beneath it as cut"}, "method": {"name": "r²SCAN on a slab", "program": "dft"}, "notes": ["The cut leaves half of one plane on each side, and a face that ends in a whole plane can have very different values.", "The slab is bare and stoichiometric. A learned potential (PET-OMat) chose its cut and starting positions, from which r²SCAN relaxed it, with its middle held.", "The values leave out spin–orbit coupling.", "The remaining notes are on the crystal's structure and ground state.", "r²SCAN can choose the wrong magnetic order, or give one to a crystal that really has none."], "caution": "Some of these results are doubtful; see the notes after them.", "structure": {"cell": {"a": 5.722, "b": 5.878, "c": 10.138, "alpha": 74.19, "beta": 88.72, "gamma": 61.06}, "sites": [["Ba", "2i", 0.1278, 0.7388, 0.3772], ["Ba", "2i", 0.2929, 0.4345, 0.8517], ["Cu", "2i", 0.3962, 0.1837, 0.2152], ["Te", "1a", 0, 0, 0], ["Te", "1f", 0.5, 0, 0.5], ["O", "2i", 0.1547, 0.6386, 0.1251], ["O", "2i", 0.1622, 0.0957, 0.1268], ["O", "2i", 0.1665, 0.1998, 0.3757], ["O", "2i", 0.328, 0.8826, 0.9105], ["O", "2i", 0.3709, 0.2756, 0.5931], ["O", "2i", 0.3798, 0.7963, 0.6418]], "relaxed_in": "r²SCAN", "starting_structure": "a calculated one from the Open Quantum Materials Database", "slab": {"atoms": 160, "thickness_A": 20.1, "surface_cell": {"a": 10.24, "b": 11.44, "gamma": 104.8}}}, "values": {"surface_energy_J_per_m2": null, "ionisation_energy_eV": null, "electron_affinity_eV": null}, "ground_state": {"method": "r²SCAN", "program": "dft", "energy_above_hull_meV_per_atom": 0, "magnetic_order": "antiferromagnetic"}, "notes_on_the_results": {"notes": ["More than 3.5 Å below the face, neighbouring atoms move 0.5 Å against each other as the slab relaxes, so it may no longer be a piece of this crystal. So its figures are unreliable, and none is given as a value.", "The cut breaks 17.7 Ba–O (2.79 to 3.25 Å), 10.6 Cu–O (2.02 to 2.25 Å) and 5.3 Te–O (1.92 to 1.95 Å) bonds per nm², for the two new faces together.", "The remaining notes are on the crystal's structure and ground state.", "The crystal's relaxation began in space group C2/m with 20 atoms in the primitive cell, and didn't keep that symmetry.", "Without a U, the gap in r²SCAN of a compound with moments on an open d shell can be several times too narrow."], "on_the_method": {"known_error": "None applies, since it gives no value."}}, "run_times": {"this_property": ["The learned potential PET-OMat, first guess at the structure, which DFT may not use (40 atoms): 9 s on 4 vCPUs (Intel Xeon).", "The learned potential PET-OMat, screening and relaxations of candidate slabs, 7 runs: from 7 s (at most 96 atoms) to 18 min (at most 200 atoms, 14 faces) on 16 vCPUs (AMD EPYC), summing to 32 min.", "r²SCAN relaxation in a fixed cell, 8 runs (spin-polarised, cell with vacuum): from 4.5 min (120 atoms, 4 k-points, 7 steps) to 13 min (160 atoms, 6 k-points, 8 steps) on 16 vCPUs (AMD EPYC), summing to 69 min.", "r²SCAN single point, 20 runs (spin-polarised): from 15 s (40 atoms, 20 k-points) to 10 min (160 atoms, 9 k-points, cell with vacuum) on 16 vCPUs (AMD EPYC), summing to 66 min.", "r²SCAN single point, 2 runs (spin-polarised, cell with vacuum): 23 min (120 atoms, 60 k-points) and 28 min (160 atoms, 30 k-points) on 32 vCPUs (Intel Xeon).", "r²SCAN single point with band energies, 5 runs (spin-polarised): from 15 s (40 atoms, 12 k-points, bands at 1 k-point) to 17 min (160 atoms, 9 k-points, bands at 14 k-points, cell with vacuum) on 16 vCPUs (AMD EPYC), summing to 58 min.", "HSE06 single point with band energies (40 atoms, 12 k-points, bands at 4 k-points, spin-polarised): 78 s on 32 vCPUs (AMD EPYC).", "HSE06 single point, out of memory (120 atoms, 4 k-points, spin-polarised, cell with vacuum): 99 s on 16 vCPUs (AMD EPYC).", "HSE06 single point (120 atoms, 4 k-points, spin-polarised, cell with vacuum): 11 h on 32 vCPUs (Intel Xeon).", "Together these used 430 vCPU-hours.", "These runs were for 6 cuts of its faces together."]}}